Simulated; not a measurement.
{"subject": "Diffusion of one W adatom on one layer of pseudomorphic Ag on Pt(111)", "series": ["Adatoms on one layer of pseudomorphic Ag on Pt(111), in which the adatom changes", "W adatoms on Pt(111), with a pseudomorphic cap beneath them, in which the cap changes"], "substrate": "The cell has Ag₁₆Pt₄₈ and one adatom, in 11.08 × 11.08 Å at 60°, and is 22.3 Å high. It was cut from the fcc crystal (a = 3.918 Å in PBEsol), with close-packed rows along x, and its lowest 32 atoms are held. The added element's arrangement is a chosen model, begun on the sites that continue the metal's own stacking, and wasn't compared with others, such as mixed, clustered or misfitted ones. The clean slab was relaxed in each semilocal method, also from one random shake, which found nothing lower by over 0.02 eV. No other reconstruction was tried, whatever the real face does.", "method": {"PBEsol": "Plane-wave PAW in the DFT code, with a cutoff of 420 eV (the middle of a smooth one), 3 × 3 k-points centred on Γ, Gaussian smearing of 0.15 eV extrapolated to zero, and a dipole correction. Spin is collinear, with a free moment. Each site and saddle is converged to 0.03 eV/Å on DFT's own forces, and each saddle's DFT curvature along its path is negative or nearly zero, unless a doubt says otherwise. Forces had an SCF tolerance of 1e-6 eV an atom, which is looser than the default. Each energy had the default, and the program's search for lower electronic states. In a magnetic slab that search keeps the order of the slab's moments.", "r²SCAN+rVV10": "Converged in the same way at its own lattice constant (+0.2%), with a cutoff of 570 eV. Its points began at PBEsol's, and it had no search of its own for other sites or paths.", "RPBE": "Converged in the same way at its own lattice constant (+1.9%), with a cutoff of 420 eV. Its points began at PBEsol's, and it had no search of its own for other sites or paths.", "search": "The learned potential PET-MAD-S v1.6.0 and then PET-OMat-S v1.0.0, corrected to this case's 16 PBEsol points, proposed the structures. From 6 unlike places it found 2 sites and traced 2 paths between sites, and 4 exchanges with one surface atom, of which DFT followed the lowest if it came within about 0.6 eV of the hops. Every energy here is DFT's, but which sites a saddle joins, and the stability of each point in other directions, rest on that corrected potential. An exchange that DFT didn't follow can still end far below the adatom's lowest site.", "left_out": "The energies have no zero-point or thermal part, and no spin–orbit coupling. The cell is neutral, and the surface has no defects but those named."}, "known_errors": ["No measurement on a strained, capped, alloyed or partly covered metal was compared. Against 87 measured barriers on flat faces, mostly of metals, r²SCAN+rVV10's median error is 26% (0.08 eV), more often too high than too low, which misses our mark of 20%. Between cases that share an adatom or a substrate and differ by over 0.1 eV, it has the right order in 169 of 186 pairs, with a mean error of 47% of the mean difference. The measurements have errors too, and those of different laboratories sometimes differ severalfold. On the 67 that all three have, the median errors are 25% in r²SCAN+rVV10, 26% in PBEsol and 19% in RPBE.", "Against 26 measured adsorption energies of metal atoms, nearly all on metals, r²SCAN+rVV10's median error is 26% (0.53 eV; always guessing the measured median gives 15%), and it binds too strongly in 21. That misses our mark of 10%.", "A harder search from other starts, begun on another potential, was made for 24 random cases of this sort. It changed none of 31 barriers by over 0.03 eV, and 2 more had a value in only one of the searches. Rearranged structures are only met by chance, and it met one over 0.1 eV below the usual search's lowest in 1 of those cases. In one its lowest site was 1.6 eV (20%) higher.", "In 15 random cases on flat metals, two more layers with a finer k-mesh and more vacuum changed barriers by a mean of 0.01 eV (2% of their mean size) and at most 0.03 eV, and adsorption energies by a mean of 0.04 eV (1% or less of their mean size) and at most 0.14 eV. In 1 case the larger cell gave no barrier. In one more the two cells' lowest sites were unlike structures, 2.8 eV apart.", "In 11 random cases on flat metals, a wider cell changed barriers by a mean of 0.01 eV (3% of their mean size) and at most 0.07 eV, and adsorption energies by a mean of 0.04 eV (1% of their mean size) and at most 0.11 eV. In one more the two cells' lowest sites were unlike structures, 1.1 eV apart."], "meanings": "An adsorption energy is from the clean slab and the free atom, and is negative where the atom binds. A barrier for hopping is the highest saddle on the lowest route that was found from the adatom's lowest site to a copy of it, less that site's energy. A structure counts as rearranged, and not as a site, if an atom of the slab has left its place, or if the adatom lies over 2 Å below where it would touch the slab from above (by covalent radii).", "doubts": ["Some of these results are doubtful; see the notes after them."], "energies_eV": {"barrier for hopping, in the easiest direction": {"PBEsol": 0.056, "r²SCAN+rVV10": 0.077, "RPBE": 0.035}, "adsorption energy": {"PBEsol": -2.953, "r²SCAN+rVV10": -2.585, "RPBE": -2.024}}, "agreement_between_methods": ["The barrier for hopping spans 0.042 eV among these 3 methods, or 75% of their mean size.", "The adsorption energy spans 0.929 eV among these 3 methods, or 37% of their mean size.", "They agree on the sign of each energy that more than one of them gives."], "rates_per_second": {"about": "At 25, 100, 250 and 400 °C, for crossing one copy of that saddle from the site that its barrier counts from, by transition-state theory with no tunnelling or recrossing. Every method takes PBEsol's prefactors, which treat the adatom alone, on a held slab, as a quantum harmonic oscillator. The prefactors haven't been checked against measurements, and an error of 0.1 eV in a barrier changes a rate 49-fold at 25 °C and 5.6-fold at 400 °C.", "hopping, in the easiest direction": {"prefactor": "1.2e12, 1.2e12, 1.2e12, 1.2e12 (from vibrations of 1.6, 1.6 and 3.3 THz at the site, and 2.0 and 3.3 THz across the saddle)", "note": "The barrier is under 3 kT from 25 °C in PBEsol, r²SCAN+rVV10 and RPBE. The motion is then no longer by separate hops, and the rate is only a scale.", "PBEsol": "1.4e11, 2.2e11, 3.6e11, 4.7e11", "r²SCAN+rVV10": "6.1e10, 1.1e11, 2.2e11, 3.3e11", "RPBE": "3.2e11, 4.1e11, 5.7e11, 6.7e11", "fastest_over_slowest": "5.1, 3.7, 2.5, 2.1"}}, "routes_in_PBEsol": {"barrier for hopping, in the easiest direction": "Routes of this height span the whole plane. On the corrected potential one of them has 2 moves, of 1.6 and 1.6 Å, and advances by (-1.4, -2.4) Å."}, "sites_and_saddles_in_PBEsol": {"lowest site": {"place": "an fcc hollow (above no atom of the second layer)", "nearest_neighbours_A": "3 Ag at 2.67", "height_over_the_clean_slab's_outermost_atom_A": 2.08, "most_displaced_atom_of_the_slab": "Ag, by 0.05 Å", "adatom's_Bader_charge_e": 0.38, "adatom's_Hirshfeld_moment_muB": 3.81, "cell's_moment_muB": 4.32, "change_in_the_work_function_eV": -0.48, "atoms_around_the_adatom_A": "W 0.00 0.00 0.00; Ag -1.42 -0.82 -2.11; Ag 0.00 1.64 -2.11; Ag 1.42 -0.82 -2.11; Ag -2.76 1.60 -2.04; Ag 0.00 -3.19 -2.04; Ag 2.76 1.60 -2.04"}, "saddle of the hop": {"energy_over_the_lowest_site_eV": 0.056, "place": "0.2 Å from a bridge", "nearest_neighbours_A": "2 Ag at 2.62, 1 Ag at 2.89", "height_over_the_clean_slab's_outermost_atom_A": 2.07, "most_displaced_atom_of_the_slab": "Ag, by 0.14 Å", "adatom's_Bader_charge_e": 0.38, "adatom's_Hirshfeld_moment_muB": 3.82, "cell's_moment_muB": 4.45, "change_in_the_work_function_eV": -0.46, "adatom's_rough_share_of_the_motion_along_the_path": 0.92, "atoms_around_the_adatom_A": "W 0.00 0.00 0.00; Ag 0.54 -1.38 -2.16; Ag -0.92 1.16 -2.16; Ag 1.85 1.07 -1.95; Ag -2.21 -1.28 -1.94; Ag 3.29 -1.31 -2.05; Ag 0.51 3.50 -2.05"}, "other site 1": {"energy_over_the_lowest_site_eV": 0.037, "place": "an hcp hollow (above an atom of the second layer)", "nearest_neighbours_A": "3 Ag at 2.68", "height_over_the_clean_slab's_outermost_atom_A": 2.1, "most_displaced_atom_of_the_slab": "Ag, by 0.04 Å", "adatom's_Bader_charge_e": 0.38, "adatom's_Hirshfeld_moment_muB": 3.85, "cell's_moment_muB": 4.43, "change_in_the_work_function_eV": -0.47, "atoms_around_the_adatom_A": "W 0.00 0.00 0.00; Ag -1.41 0.82 -2.12; Ag 0.01 -1.64 -2.12; Ag 1.42 0.82 -2.12; Ag -2.75 -1.59 -2.05; Ag 0.01 3.19 -2.06; Ag 2.77 -1.60 -2.06"}}, "clean_surface": {"work_function_eV": {"PBEsol": 4.84, "r²SCAN+rVV10": 4.78, "RPBE": 4.47}, "top_layer's_d_band_centre_from_the_Fermi_level_eV": {"PBEsol": {"Ag": -3.89}}, "largest_Hirshfeld_moment_of_an_atom_muB": {"PBEsol": 0.0, "r²SCAN+rVV10": 0.28, "RPBE": 0.0}}, "free_atom": {"moment_muB": {"PBEsol": 6.0, "r²SCAN+rVV10": 6.0, "RPBE": 6.0}, "note": "Each is that method's lowest state, while the real atom has 4 unpaired electrons (by ASE's table)."}, "notes_on_the_results": {"doubts": ["For the saddle of the hop and other site 1, the program warned in r²SCAN+rVV10 that it couldn't confirm the electronic state as the lowest.", "The clean slab is magnetic in r²SCAN+rVV10 (up to 0.28 μB on an atom), but not in PBEsol and RPBE. That magnetism may be an error of the functional, which its values then carry."]}, "run_times": ["r²SCAN+rVV10 relaxation of a bulk metal in the DFT code (1 atoms): 10 s on 8 vCPUs (AMD EPYC).", "r²SCAN+rVV10 relaxation of a clean slab (64 atoms): 1,528 s on 16 vCPUs (AMD EPYC).", "PBEsol relaxation of a bulk metal in the DFT code (1 atoms): 7 s on 8 vCPUs (AMD EPYC).", "PBEsol relaxation of a clean slab, 2 runs (64 atoms): 36 to 201 s each on 16 vCPUs (AMD EPYC).", "search for sites and paths on the learned potential PET-MAD-S v1.6.0 (65 atoms): 591 s on 8 vCPUs (AMD EPYC).", "PBEsol single points that steer the search in the DFT code, 5 runs (65 atoms): 66 to 281 s each on 16 vCPUs (AMD EPYC, Intel Xeon).", "search for sites and paths on the learned potential PET-OMat-S v1.0.0, corrected to the DFT points so far, 2 runs (65 atoms): 115 to 148 s each on 8 vCPUs (AMD EPYC, Intel Xeon).", "PBEsol points that settle a minimum, and its search for lower states, in the DFT code, 2 runs (65 atoms): 325 to 663 s each on 16 vCPUs (Intel Xeon).", "PBEsol points that settle a saddle, and its search for lower states, in the DFT code (65 atoms): 310 s on 16 vCPUs (AMD EPYC).", "PBEsol single point of a clean slab, with the search for lower states, in the DFT code (64 atoms): 176 s on 16 vCPUs (AMD EPYC).", "PBEsol states of a free atom in the DFT code (1 atoms): 13 s on 8 vCPUs (AMD EPYC).", "PBEsol single points for the adatom's vibrations in the DFT code, 2 runs (65 atoms): 371 to 1,847 s each on 16 vCPUs (AMD EPYC, Intel Xeon).", "r²SCAN+rVV10 single point of a clean slab, with the search for lower states, in the DFT code (64 atoms): 510 s on 16 vCPUs (AMD EPYC).", "r²SCAN+rVV10 states of a free atom in the DFT code (1 atoms): 43 s on 8 vCPUs (AMD EPYC).", "r²SCAN+rVV10 points that settle a minimum, and its search for lower states, in the DFT code, 2 runs (65 atoms): 1,474 to 4,476 s each on 16 vCPUs (Intel Xeon).", "r²SCAN+rVV10 points that settle a saddle, and its search for lower states, in the DFT code (65 atoms): 3,842 s on 16 vCPUs (AMD EPYC).", "RPBE relaxation of a bulk metal in the DFT code (1 atoms): 8 s on 8 vCPUs (AMD EPYC).", "RPBE relaxation of a clean slab, 2 runs (64 atoms): 39 to 215 s each on 16 vCPUs (AMD EPYC).", "RPBE single point of a clean slab, with the search for lower states, in the DFT code (64 atoms): 204 s on 16 vCPUs (AMD EPYC).", "RPBE states of a free atom in the DFT code (1 atoms): 13 s on 8 vCPUs (AMD EPYC).", "RPBE points that settle a minimum, and its search for lower states, in the DFT code, 2 runs (65 atoms): 338 to 783 s each on 16 vCPUs (AMD EPYC, Intel Xeon).", "RPBE points that settle a saddle, and its search for lower states, in the DFT code (65 atoms): 318 s on 16 vCPUs (AMD EPYC)."]}